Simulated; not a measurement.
{"formula": "Ag8Te3Se", "space_group": "P1", "property": "Bader charges", "method": {"name": "r²SCAN, with Bader's analysis of the density", "program": "our DFT code", "known_error": "In our tests on over 100 crystals, our DFT code's and VASP's mean charges of an element differed by 0.01 e in the median, and by about 0.3 e at most, in perchlorates, where our DFT code's match a calculation with all the electrons."}, "notes": ["Sites are numbered by element in the order of the structure's list, and are given only where an element's atoms differ by 0.05 e or more.", "A Bader charge is not an oxidation state: in a salt it's usually smaller, and in an alloy it also counts how the atoms share the space.", "Our own script averages the atoms' charges, and gives any maximum of the density on a bond between two like atoms of a non-metal or metalloid to those atoms.", "The values leave out spin–orbit coupling.", "The remaining notes are on the crystal's structure and ground state.", "r²SCAN puts Cu's and Ag's filled d levels too high, so such a compound's gap is typically 0.6 to 1.1 eV too narrow, and can close."], "values": {"mean_charges_e": {"Ag": 0.18, "Te": -0.32, "Se": -0.53}, "charges_of_unlike_sites_e": {"Ag1": 0.16, "Ag2": 0.18, "Ag3": 0.22, "Ag4": 0.22, "Ag5": 0.22, "Ag6": 0.14, "Ag7": 0.17, "Ag8": 0.17, "Te1": -0.35, "Te2": -0.24, "Te3": -0.35}, "mean_basin_volumes_Å3": {"Ag": 20.3, "Te": 30.9, "Se": 25.2}}, "structure": {"cell": {"a": 4.668, "b": 7.346, "c": 8.222, "alpha": 84.68, "beta": 90.33, "gamma": 89.51}, "sites": [["Ag", "1a", 0, 0, 0], ["Ag", "1a", 0.014, 0.858, 0.3574], ["Ag", "1a", 0.2311, 0.6224, 0.8378], ["Ag", "1a", 0.3765, 0.5301, 0.3892], ["Ag", "1a", 0.5019, 0.8131, 0.1214], ["Ag", "1a", 0.5261, 0.9679, 0.7669], ["Ag", "1a", 0.7358, 0.2112, 0.2917], ["Ag", "1a", 0.9015, 0.2934, 0.7383], ["Te", "1a", 0.2197, 0.1632, 0.4891], ["Te", "1a", 0.4819, 0.2323, 0.9867], ["Te", "1a", 0.7181, 0.6602, 0.6319], ["Se", "1a", 0.9982, 0.6198, 0.1363]], "relaxed_in": "r²SCAN", "starting_structure": "a calculated one from the Alexandria database"}, "ground_state": {"method": "r²SCAN", "program": "our DFT code", "energy_above_hull_meV_per_atom": 25, "magnetic_order": "none"}, "run_times": {"this_property": ["Our DFT code, r²SCAN single point with Bader charges (12 atoms, 144 k-points): 24 s on 16 vCPUs (AMD EPYC)."]}}